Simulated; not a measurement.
{"formula": "Cu6Zn2Si", "space_group": "C2/m", "property": "orbital make-up of the electronic states", "method": {"name": "r²SCAN, with Löwdin's projections of the states", "program": "our DFT code", "known_error": "In our tests on 61 crystals, our DFT code and VASP agreed within 0.05 eV on a centre and 1 point on a share nine times in ten, but another choice of orbitals often changes a share by 10 to 60% of itself, and typically moves a centre by 0.1 eV, or by 0.3 for an early metal's d and 0.7 for a metal's p."}, "notes": ["Our DFT code projects the states on free atoms' orbitals, made orthogonal by Löwdin's method, and our own script averages over energy, so counts and shares are approximate.", "A shell's centre is the mean energy of the middle 80% of its filled states, over all its element's atoms, and its marks are the means around their 10% and 90% points. Its count includes its share of the bonds, so a formally empty shell has one too.", "In our tests against measurement (in arXiv:1505.05245 and arXiv:2007.11150), r²SCAN put the d states of Zn and Cd 1.6 to 3.2 eV too high.", "Energies are from the Fermi level, and states are counted down to −12 eV, or −17 for Zn 3d and Si 3p. A shell may have gaps between its marks, so its centre is a mean and needn't be a level. Weight in a distant band can pull a mark far out, and the centre too.", "Densities of states are of both spins, and are converged to about 5%, except beside narrow peaks and in dips. Those at the Fermi level are averaged over about 0.1 eV, so beside a steep edge they take in its tail."], "caution": "Some of these results are doubtful; see the notes after them.", "values": {"filled_shells": {"Cu 3d": {"electrons_per_atom": 9.8, "centre_eV": -3.46, "lower_mark_eV": -4.9, "upper_mark_eV": -2.3}, "Zn 3d": {"electrons_per_atom": 10.0, "centre_eV": -7.85, "lower_mark_eV": -8.1, "upper_mark_eV": -7.1}, "Si 3p": {"electrons_per_atom": 3.6, "centre_eV": -4.46, "lower_mark_eV": -8.1, "upper_mark_eV": -0.7}}, "states_at_the_fermi_level_per_eV_per_atom": 0.25, "mean_states_per_eV_per_atom_in_ranges_from_the_fermi_level": {"−1.5 to 0 eV": 0.32, "−0.3 to 0 eV": 0.26, "0 to 0.3 eV": 0.25, "0 to 1.5 eV": 0.22}, "shares_at_the_fermi_level_percent": {"Cu 3d": 22, "Si 3p": 21, "Zn 3d": 1, "the rest": 57}, "states_at_the_fermi_level_per_eV_per_atom_of_its_element": {"Cu 3d": 0.081, "Zn 3d": 0.008, "Si 3p": 0.46}}, "structure": {"cell": {"a": 10.973, "b": 3.58, "c": 5.803, "beta": 108.99}, "sites": [["Cu", "4i", 0.2203, 0, 0.3296], ["Cu", "4i", 0.3394, 0, 0.9985], ["Cu", "4i", 0.4454, 0, 0.6669], ["Zn", "4i", 0.1182, 0, 0.6706], ["Si", "2a", 0, 0, 0]], "relaxed_in": "r²SCAN", "starting_structure": "a calculated one from the Alexandria database"}, "ground_state": {"method": "r²SCAN", "program": "our DFT code", "energy_above_hull_meV_per_atom": 31, "magnetic_order": "none"}, "notes_on_the_results": {"notes": ["Within 1.5 eV of the Fermi level the density of states, per eV and atom and averaged over about 0.1 eV, is highest (0.43) at the lower end of that range. Within 1.5 eV of the Fermi level it is lowest (0.20) at +1.20 eV.", "The rest of the states lies in shells that aren't named, such as most elements' outer s, or in no orbital, as between the atoms. At the Fermi level it is so large that the named shells are a poor description. Most metals' empty p shells aren't projected on, so their neighbours' counts and shares take in part of that weight."]}, "run_times": {"this_property": ["Our DFT code, r²SCAN single point with density of states (9 atoms, 847 k-points, 4,332-point k-mesh for the density of states): 53 s on 16 vCPUs (AMD EPYC)."]}}